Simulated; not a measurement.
{"formula": "Zr3Cu4Si4", "space_group": "Immm", "property": "optical response and colour of a metal", "method": {"name": "r²SCAN", "program": "dft", "known_error": "In our tests on 21 metals, its reflectance near 633 nm missed the measured one by 4 percentage points in the median, but by 19 to 28 in copper, TiN and AuAl₂, and in an earlier test by 38 in VN."}, "notes": ["The spectrum is that of independent particles, without local fields or spin–orbit coupling. The free electrons' damping isn't calculated, but taken as 0.1 eV. The transitions between bands are smeared by 0.1 eV, and their lifetimes, which would smooth peaks and dips, are left out.", "A reflectance is a flat surface's at normal incidence, and the colour is that of its mirror reflection in daylight. They and ε are means over polarisations. The film is free-standing and has that mean ε, and the sunlight is AM1.5G. The sphere is far smaller than the wavelength, and a value for a range is a mean over photon energy.", "r²SCAN puts the filled d bands of Cu too high, so any transitions from them begin too low, in a true metal by some tenths of an eV.", "The lowest plasmon is taken as the first energy at which ε₁ rises through zero with an ε₂ under 2, or under 5 if that zero is sharp. The strongest peak of energy loss can lie far higher. Over 8 eV ε₁ often grazes zero, so the plasmon can be many eV wide, and another zero could have counted. Its energy hasn't been tested against measurement.", "The remaining notes are on the crystal's structure and ground state.", "A crystal with this formula and space group has been made, but this one began from another, predicted structure, and needn't have the same arrangement of atoms."], "values": {"unscreened_plasma_energy_of_free_electrons_eV": 3.72, "least_unscreened_plasma_energy_over_polarisations_eV": 3.57, "polarisation_of_plasmon_and_onset": "none, as they are those of the mean ε", "lowest_plasmon_eV": 17.37, "interband_onset_eV": null, "reflectance_percent": {"450 nm": 45, "550 nm": 49, "633 nm": 50, "650 nm": 50}, "permittivity_at_633_nm": {"ε1": 4.4, "ε2": 20}, "interband_ε2": {"0.5 eV": 51, "0.75 eV": 23, "1 eV": 20, "1.25 eV": 20, "1.5 eV": 20, "2 eV": 19, "3 eV": 14, "5 eV": 12}, "colour_CIELAB": {"L*": 75, "a*": -1, "b*": 4, "C*": 4}, "sunlight_absorbed_by_an_opaque_piece_percent": 48, "daylight_through_a_10_nm_film_percent": 25, "width_of_hyperbolic_range_eV": 0.0, "absorption_of_a_small_sphere_in_water_um2_per_um3": {"400 to 700 nm": 14, "700 to 1350 nm": 5.9}, "mean_interband_ε2_from_800_to_2500_nm": 23}, "structure": {"cell": {"a": 3.701, "b": 3.84, "c": 23.479}, "sites": [["Zr", "2a", 0, 0, 0], ["Zr", "4j", 0.5, 0, 0.3549], ["Cu", "4i", 0, 0, 0.2513], ["Cu", "4j", 0.5, 0, 0.0955], ["Si", "4i", 0, 0, 0.4508], ["Si", "4j", 0.5, 0, 0.19]], "relaxed_in": "r²SCAN", "starting_structure": "a calculated one from the Alexandria database"}, "ground_state": {"method": "r²SCAN", "program": "dft", "energy_above_hull_meV_per_atom": 0, "magnetic_order": "none"}, "notes_on_the_results": {"notes": ["The free electrons' plasma energy is 3.72 eV (3.6 along a, 3.8 along b and 3.7 along c). The mean ε₁ first rises through zero at 1.01 eV, but with an ε₂ of 21 that is too damped to count as a plasmon. The lowest zero that is sharp, or has little loss, is the plasmon at 17.37 eV.", "The mean ε₂ of the transitions between bands is already over 1 at 0.3 eV, the lowest energy that is looked at, so no onset is given. A clear window, in which it stays under 1 just above the plasmon, is looked for only where the plasmon lies under 5 eV.", "At 633 nm, depending on the polarisation, it reflects 50% along a, 53% along b and 48% along c, a contrast of 5 points.", "The absorption of a small sphere of it in water has no strong, clear peak between 0.5 and 5 eV, but rises to 42 μm² per μm³ by 5 eV. The sphere's plasmon needs ε₁ near −3.5 and a small ε₂.", "From 3.23 eV to 4.09 eV, ε₁ is negative for one polarisation and positive for another, and that is the widest of several such stretches. But to count as hyperbolic it has to be larger in size than ε₂ in both, and no such range is 0.05 eV wide. Within that stretch it comes nearest at 3.52 eV, where ε is −1.7 + 14i along a, 3.3 + 11i along b and 5.3 + 13i along c."]}, "run_times": {"this_property": ["r²SCAN single point with independent-particle optics (11 atoms, 400 k-points, 100-point k-mesh for the optics, 131 bands, k·p interpolation between the k-points): 78 s on 4 vCPUs (AMD EPYC)."]}}